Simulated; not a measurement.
{"formula": "Sr2CaGa", "space_group": "I-4", "property": "magnetic ground state among collinear orders", "method": {"name": "r²SCAN", "program": "dft", "known_error": "On metals with no moment on V to Ni or in an f shell in our tests, it told rightly whether a magnet has a net moment or is an antiferromagnet in 4 of 7, gave moments to 7 of 18 that have no magnetic order, and made weak magnets' moments several times too large. Its competing phases and elements may have used any of our builds. Put on one zero, their energies agreed within 0.13 meV per atom in nine of ten, but about one magnetic run in fifty ended in another state."}, "notes": ["The moments are spins alone, and a site's is that within a sphere whose radius is about 0.4 of its atom's shortest bond.", "A label such as Sr1 counts that element's sites, in the structure's order.", "The polarisation is averaged over about 0.1 eV."], "caution": "Some of these results are doubtful; see the notes after them.", "structure": {"cell": {"a": 13.366, "c": 6.86}, "sites": [["Sr", "8g", 0.0342, 0.1344, 0.2351], ["Sr", "8g", 0.0829, 0.6235, 0.9916], ["Ca", "8g", 0.1673, 0.7224, 0.5209], ["Ga", "8g", 0.0601, 0.2081, 0.7314]], "relaxed_in": "r²SCAN", "starting_structure": "a calculated one from the Alexandria database"}, "values": {"magnetic_order": "ferromagnetic", "kind_of_order_is_decided_in_this_method": false, "net_moment_μB_per_formula_unit": 0.5, "magnetisation_T": 0.038, "site_moments_μB": {"Sr1": 0.04, "Sr2": 0.05, "Ca": 0.07, "Ga": -0.14}, "spin_polarisation_at_fermi_level_percent": 97, "list_of_orders": [{"order": "parallel spins", "energy_meV_per_magnetic_atom": 0}, {"order": "parallel spins with another filling of the orbitals", "energy_meV_per_magnetic_atom": 6.0}, {"order": "spins opposed in half of the Ga–Ga pairs at 5.64 Å and none at 5.79 Å", "energy_meV_per_magnetic_atom": 11.7}, {"order": "spins opposed in all of the Ga–Ga pairs at 5.79 Å", "energy_meV_per_magnetic_atom": 11.8}]}, "ground_state": {"method": "r²SCAN", "program": "dft", "energy_above_hull_meV_per_atom": 51}, "notes_on_the_results": {"notes": ["By their coarse meshes of k-points, the list's energies can be several meV off.", "The magnetic order is undecided, since the lowest states are too close to rank with confidence. One of them has opposed spins and no net moment, and the values are for another. DFT often gives a metal weak moments that the real one lacks, so this one's may not be real.", "This is the lowest state found from nine collinear starts. The list's distances and energies, per Ca or Ga atom, are from rougher runs with fewer k-points, on the structure relaxed from parallel spins. With the two compared states relaxed and with the full k-points, the best other state (spins opposed in all of the pairs at 5.79 Å) lies 1.0 meV per Ca or Ga atom higher. The list leaves out the state without moments, which lies at +25.", "The minority spin has a gap of 0.26 eV, with the Fermi level within 0.05 eV of its upper edge."]}}